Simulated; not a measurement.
{"material": "amorphous Ge₃₉Sb₁₉Te₂₂Se₂₀", "nominal_atomic_percent": {"Ge": 39.0, "Sb": 19.0, "Se": 20.0, "Te": 22.0}, "how_its_cells_were_made": "A learned potential (a NEP) cooled 6 melts of about 100 atoms (starting temperature 1200 K) at 0.7 K/ps, under 0.3 GPa, and another, PET-MAD, annealed them. VASP, in r²SCAN+rVV10 without spin, then relaxed each glass's atoms and volume at 0 K. The melts were cooled under a load, which was chosen to bring six trial glasses near their measured densities. So fast a quench leaves more disorder than a real glass has, and the composition may really crystallise or unmix.", "cells": 6, "density": {"method": "The volume that VASP's r²SCAN+rVV10 gave after the learned potential's quench.", "known_error": "It was about 4% under the measured density in 32 chalcogenide glasses and films.", "g_per_cm3": 5.38}, "thermal_conductivity": {"method": "Calculated by the harmonic theory of Allen and Feldman, in r²SCAN+rVV10 without spin, by our plane-wave PAW DFT code. That relaxed each cell's atoms again at its volume, to 0.003 eV/Å, and found its force constants by perturbation theory, at 300 eV and Γ. They were interpolated to 4×4×4 wavevectors, with the long-ranged forces of the Born charges. Those forces are left out in cells 1, 2, 3, 5 and 6, and the levels there are smeared by 0.05 eV. A mode's diffusivity sums its couplings to the others by the heat flux, and we gave that sum's delta function a Gaussian's standard deviation of 0.34 to 0.38 meV, which is four spacings of the lower half of the modes. The modes have Bose–Einstein statistics, and the structure is frozen at every temperature. Anharmonicity, the long free paths of sound waves, any electrons' heat and a film's interfaces are left out.", "known_error": "It usually reads low, and it failed its check on changes. For about 35 chalcogenide glasses and films at room temperature, it gave a median of about 0.75 of the measured value, and 0.6 to 1.15 for eight in ten. Most bulk selenides read about 0.7, as did Ge₂Sb₂Te₅, the best-measured film, while one laboratory's films and two Te-rich glasses mostly read high. It followed the changes among bulk Ge–Ga–Se glasses, but among like tellurides it did worse than assuming none. Other temperatures are unchecked, and many such glasses soften or crystallise below 600 K.", "numerical_tests": "In tests on about ten chalcogenide cells, another k-point moved the value at 300 K by up to 4%, and the recommended 500 eV by about 1% at most. Leaving out the Born charges' forces lowered it by 2 to 6%. VASP's force constants, with our own sum, gave 7% more in one cell. Twice the atoms moved GeSe₂'s by −1 ± 3%.", "at_300_k_w_per_m_k": 0.17, "its_standard_error_over_the_cells": 0.002, "by_cell_at_300_k_w_per_m_k": {"1": 0.173, "2": 0.171, "3": 0.172, "4": 0.175, "5": 0.169, "6": 0.161}, "thermal_diffusivity_at_300_k_mm2_per_s": 0.126, "by_temperature_w_per_m_k": {"100 K": 0.157, "150 K": 0.165, "200 K": 0.168, "250 K": 0.169, "300 K": 0.17, "400 K": 0.171, "500 K": 0.171, "600 K": 0.172}, "notes_on_the_results": {"cautions": ["Cell 3: Its response to a field was very uneven, or off by over 10% by the program's estimate, so it was run again without the field."]}}, "minimum_thermal_conductivity": {"method": "Cahill and Pohl's formula, for comparison, with the speeds of sound from Voigt's averages of VASP's r²SCAN+rVV10 elastic constants. For those a learned potential proposed how the ions follow a strain.", "known_error": "It reads high. For about 35 chalcogenides, the value at 300 K was a median 1.3 times the measured one, and 1.1 to 2.1 for eight in ten. Such cells' Young's moduli average about 14% under the measured ones, so the speeds are probably a little low.", "longitudinal_and_transverse_speeds_km_per_s": [2.7, 1.49], "at_300_k_w_per_m_k": 0.32, "at_high_temperature_w_per_m_k": 0.33}, "thermodynamics": {"method": "Our harmonic sums over the same r²SCAN+rVV10 modes of our DFT code, at constant volume.", "known_error": "They weren't checked against measurements. They leave out anharmonicity, expansion, the glass transition and the configurational entropy.", "heat_capacity_j_per_g_k": {"100 K": 0.196, "150 K": 0.227, "200 K": 0.241, "250 K": 0.248, "300 K": 0.252, "400 K": 0.256, "500 K": 0.258, "600 K": 0.259}, "vibrational_entropy_at_300_k_j_per_k_and_mole_of_atoms": 43.4, "zero_point_energy_mev_per_atom": 23.1}, "vibrations": {"method": "Our sums over the same harmonic r²SCAN+rVV10 modes and Allen–Feldman diffusivities of our DFT code, with the cells pooled. A participation ratio is 1 where all atoms share a mode's energy equally.", "known_error": "They weren't checked against measurements. In four cells of various glasses, VASP's wavenumbers agreed within about 5 cm⁻¹ (root mean square). So small a cell describes the lowest band poorly, and overstates a localised mode's participation ratio.", "columns": ["per cent of the modes", "their mean diffusivity in mm²/s", "per cent of the conductivity at 300 K", "their mean participation ratio at Γ", "per cent of the infrared intensity at Γ, by the Born charges of cell 4"], "by_wavenumber_per_cm": {"0 to 20": [1.6, 0.648, 8.6, 0.33, 0.9], "20 to 40": [8.2, 0.33, 22.4, 0.44, 4.5], "40 to 60": [13.1, 0.235, 25.2, 0.47, 8.0], "60 to 80": [13.7, 0.178, 19.9, 0.48, 8.2], "80 to 100": [10.8, 0.12, 10.6, 0.41, 8.2], "100 to 120": [6.4, 0.071, 3.7, 0.27, 7.8], "120 to 140": [6.0, 0.05, 2.4, 0.23, 9.3], "140 to 160": [7.3, 0.038, 2.2, 0.18, 6.5], "160 to 180": [7.7, 0.036, 2.2, 0.18, 9.2], "180 to 200": [6.2, 0.022, 1.1, 0.13, 11.5], "200 to 220": [6.0, 0.018, 0.8, 0.1, 6.0], "220 to 240": [5.4, 0.014, 0.6, 0.09, 9.1], "240 to 260": [4.0, 0.009, 0.3, 0.07, 5.9], "260 to 280": [2.4, 0.007, 0.1, 0.06, 4.0], "280 to 300": [1.3, 0.004, 0.0, 0.04, 0.8], "300 to 320": [0.1, 0.0, 0.0, 0.03, 0.0]}}, "run_times": ["r²SCAN+rVV10 relaxation, perturbation theory and Allen–Feldman sums in our DFT code, 5 runs (95 to 105 atoms): 842 to 1,364 s each on 16 vCPUs (AMD EPYC).", "r²SCAN+rVV10 relaxation, perturbation theory with a field and Allen–Feldman sums in our DFT code, 2 runs (95 to 105 atoms): 992 to 1,374 s each on 16 vCPUs (AMD EPYC)."]}